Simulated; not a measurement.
{"formula": "La2PdPtAl2", "space_group": "Pmc2_1", "property": "optical response and colour of a metal", "method": {"name": "r²SCAN", "program": "dft", "known_error": "In our tests on 21 metals, its reflectance near 633 nm missed the measured one by 4 percentage points in the median, but by 19 to 28 in copper, TiN and AuAl₂, and in an earlier test by 38 in VN."}, "notes": ["The spectrum is that of independent particles, without local fields or spin–orbit coupling. The free electrons' damping isn't calculated, but taken as 0.1 eV. The transitions between bands are smeared by 0.1 eV, and their lifetimes, which would smooth peaks and dips, are left out.", "A reflectance is a flat surface's at normal incidence, and the colour is that of its mirror reflection in daylight. They and ε are means over polarisations. The film is free-standing and has that mean ε, and the sunlight is AM1.5G. The sphere is far smaller than the wavelength, and a value for a range is a mean over photon energy.", "r²SCAN misplaces the f levels of La, so the transitions from or to them are unreliable.", "The lowest plasmon is taken as the first energy at which ε₁ rises through zero with an ε₂ under 2, or under 5 if that zero is sharp. The strongest peak of energy loss can lie far higher. Over 8 eV ε₁ often grazes zero, so the plasmon can be many eV wide, and another zero could have counted. Its energy hasn't been tested against measurement."], "values": {"unscreened_plasma_energy_of_free_electrons_eV": 2.4, "least_unscreened_plasma_energy_over_polarisations_eV": 1.85, "polarisation_of_plasmon_and_onset": "along a", "lowest_plasmon_eV": 13.07, "interband_onset_eV": null, "reflectance_percent": {"450 nm": 49, "550 nm": 51, "633 nm": 53, "650 nm": 54}, "permittivity_at_633_nm": {"ε1": -1.4, "ε2": 17}, "interband_ε2": {"0.5 eV": 59, "0.75 eV": 49, "1 eV": 45, "1.25 eV": 39, "1.5 eV": 29, "2 eV": 17, "3 eV": 12, "5 eV": 7.8}, "plasmonic_quality_−ε1/ε2_at_633_nm": 0.08, "colour_CIELAB": {"L*": 77, "a*": -1, "b*": 2, "C*": 2}, "sunlight_absorbed_by_an_opaque_piece_percent": 42, "daylight_through_a_10_nm_film_percent": 26, "width_of_hyperbolic_range_eV": 0.0, "absorption_of_a_small_sphere_in_water_um2_per_um3": {"400 to 700 nm": 18, "700 to 1350 nm": 4.7}, "mean_interband_ε2_from_800_to_2500_nm": 43}, "structure": {"cell": {"a": 4.591, "b": 7.827, "c": 7.305}, "sites": [["La", "2a", 0, 0.0799, 0], ["La", "2b", 0.5, 0.4269, 0.0838], ["Pd", "2a", 0, 0.3686, 0.7532], ["Pt", "2b", 0.5, 0.1315, 0.3285], ["Al", "2a", 0, 0.3106, 0.4028], ["Al", "2b", 0.5, 0.1794, 0.6784]], "relaxed_in": "r²SCAN", "starting_structure": "a guess, made by putting other elements into another crystal's structure, and relaxing or resizing it with learned potentials"}, "ground_state": {"method": "r²SCAN", "program": "dft", "energy_above_hull_meV_per_atom": 0, "magnetic_order": "none"}, "notes_on_the_results": {"notes": ["The free electrons' plasma energy is 2.40 eV (2.8 along a, 1.8 along b and 2.4 along c). The plasmon is given for light polarised along a, where the crystal conducts best. That polarisation's ε₁ first rises through zero at 0.71 eV, but with an ε₂ of 53 that is too damped to count as a plasmon. The lowest zero that is sharp, or has little loss, is the plasmon at 13.07 eV.", "For light polarised along a, the ε₂ of the transitions between bands is already over 1 at 0.3 eV, the lowest energy that is looked at, so no onset is given. A clear window, in which it stays under 1 just above the plasmon, is looked for only where the plasmon lies under 5 eV.", "At 633 nm, by axis, ε is −1.0 + 14i along a, 1.0 + 24i along b and −4.2 + 14i along c. Depending on the polarisation, it reflects 49% along a, 56% along b and 55% along c, a contrast of 7 points.", "The absorption of a small sphere of it in water has no strong, clear peak between 0.5 and 5 eV, but rises to 64 μm² per μm³ by 5 eV. The sphere's plasmon needs ε₁ near −3.5 and a small ε₂.", "From 3.12 eV to 4.58 eV, ε₁ is negative for one polarisation and positive for another, and that is the widest of several such stretches. But to count as hyperbolic it has to be larger in size than ε₂ in both, and no such range is 0.05 eV wide. Within that stretch it comes nearest at 3.56 eV, where ε is 0.33 + 7.7i along a, −1.1 + 9.2i along b and 1.1 + 10i along c."]}, "run_times": {"this_property": ["r²SCAN single point with independent-particle optics (12 atoms, 224 k-points, 112-point k-mesh for the optics, 208 bands, k·p interpolation between the k-points): 3.9 min on 4 vCPUs (AMD EPYC)."]}}